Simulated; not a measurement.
{"formula": "Rb3Sc2TiTe6", "space_group": "C2/m", "property": "orbital make-up of the electronic states", "method": {"name": "r²SCAN+rVV10, with Löwdin's projections of the states", "program": "our DFT code", "known_error": "In our tests on 61 crystals, our DFT code and VASP agreed within 0.05 eV on a centre and 1 point on a share nine times in ten, but another choice of orbitals often changes a share by 10 to 60% of itself, and typically moves a centre by 0.1 eV, or by 0.3 for an early metal's d and 0.7 for a metal's p."}, "notes": ["Our DFT code projects the states on free atoms' orbitals, made orthogonal by Löwdin's method, and our own script averages over energy, so counts and shares are approximate.", "A shell's centre is the mean energy of the middle 80% of its filled states, over all its element's atoms, and its marks are the means around their 10% and 90% points. Its count includes its share of the bonds, so a formally empty shell has one too.", "Energies are from the valence-band top, and states are counted down to −17 eV. A shell may have gaps between its marks, so its centre is a mean and needn't be a level. Weight in a distant band can pull a mark far out, and the centre too.", "The shares of the highest filled and the lowest empty state are means over any states that are degenerate with them. Those within 0.3 eV can differ, since a flatter band nearby can outweigh that state.", "The rest of the states lies in shells that aren't named, such as most elements' outer s, or in no orbital, as between the atoms. Most metals' empty p shells aren't projected on, so their neighbours' counts and shares take in part of that weight.", "The d shell of Sc is wide enough to take in part of the neighbours' states, so its weight in the filled states can be too high.", "These states are calculated without spin–orbit coupling, which would split Rb 4p and Te 5p.", "The remaining notes are on the crystal's structure and ground state.", "The ground state leaves out spin–orbit coupling, which may narrow its gap.", "Without a U, the gap in r²SCAN+rVV10 of a compound with moments on an open d shell can be several times too narrow.", "r²SCAN+rVV10 can choose the wrong magnetic order, or give one to a crystal that really has none."], "caution": "The crystal's structure or ground state is in some doubt; see the notes after the results.", "structure": {"cell": {"a": 7.386, "b": 12.796, "c": 8.734, "beta": 106.36}, "sites": [["Rb", "2a", 0, 0, 0], ["Rb", "4g", 0, 0.3311, 0], ["Sc", "4h", 0, 0.1667, 0.5], ["Ti", "2d", 0, 0.5, 0.5], ["Te", "4i", 0.2365, 0, 0.6898], ["Te", "8j", 0.2267, 0.3367, 0.6893]], "relaxed_in": "r²SCAN+rVV10", "starting_structure": "a calculated one from the Alexandria database"}, "values": {"filled_shells": {"Rb 4p": {"electrons_per_atom": 6.0, "centre_eV": -11.98, "lower_mark_eV": -12.2, "upper_mark_eV": -11.5}, "Sc 3d": {"electrons_per_atom": 1.6, "centre_eV": null, "lower_mark_eV": null, "upper_mark_eV": -1.4}, "Ti 3d": {"electrons_per_atom": 2.6, "centre_eV": -1.67, "lower_mark_eV": -4.3, "upper_mark_eV": 0.0}, "Te 5s": {"electrons_per_atom": 1.8, "centre_eV": -10.75, "lower_mark_eV": -11.7, "upper_mark_eV": -10.1}, "Te 5p": {"electrons_per_atom": 4.9, "centre_eV": -2.38, "lower_mark_eV": -3.7, "upper_mark_eV": -1.2}}, "shares_within_0.3_eV_of_the_valence_band_top_percent": {"Ti 3d": 77, "Te 5p": 15, "Sc 3d": 4, "the rest": 3}, "shares_within_0.3_eV_of_the_conduction_band_bottom_percent": {"Ti 3d": 74, "Sc 3d": 11, "Te 5p": 9, "the rest": 6}, "shares_of_the_highest_filled_state_percent": {"Ti 3d": 75, "Te 5p": 16, "Sc 3d": 5, "the rest": 3}, "shares_of_the_lowest_empty_state_percent": {"Ti 3d": 56, "Sc 3d": 25, "Te 5p": 7, "the rest": 12}}, "ground_state": {"method": "r²SCAN+rVV10", "program": "our DFT code", "energy_above_hull_meV_per_atom": 18, "magnetic_order": "antiferromagnetic"}, "notes_on_the_results": {"notes": ["Part of Sc 3d lies far down, among the s bands, which pull its lower mark down to −6.8 eV, and can pull its centre too, which comes out at −2.37 eV, so neither is given as a value.", "The highest energy at which Rb 4p holds most of the states is −11.76 eV, with no empty range between that and the next filled states.", "The remaining notes are on the crystal's structure and ground state.", "In its magnetic order, a distortion strains the crystal by up to 0.2% and shifts atoms by up to 0.02 Å, which is averaged out in the structure that is given."]}, "run_times": {"this_property": ["Our DFT code, r²SCAN+rVV10 single point with density of states (24 atoms, 48 k-points, 280-point k-mesh for the density of states, spin-polarised): 21 min on 16 vCPUs (Intel Xeon)."]}}